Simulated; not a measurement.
{"property": "how strain changes a hop's barrier", "host": "hcp Ti", "formula": "Ti", "defect": "an interstitial N", "symbol": "N_i", "method": "Plane-wave PAW DFT, in a supercell of 96 sites with 4×4×3 k-points, Methfessel–Paxton smearing of 0.2 eV and the defect's own symmetry, at 0 K and without vibrations, dispersion or spin–orbit coupling. The starts are the lowest form and the highest saddle of the lowest path for long-range travel that a search with elastic bands had found in r²SCAN, without strain and with an older build. PBEsol relaxed the atoms to 0.005 eV/Å without strain, and to 0.01 at each strain of the series. The saddle, to twice those forces, came from a minimum-mode search on 2×2×2 k-points that tested its curvature and order once but not its ends, and was mostly followed by relaxations across that mode and our own Newton steps along it. r²SCAN and RPBE each moved the atoms again, without strain. Each method has its own lattice and elastic constants, and its cutoff's middle is 510 eV in PBEsol, 570 eV in r²SCAN and 510 eV in RPBE. Each relaxed cell was searched for lower electronic states of that symmetry. A strained one starts from the unstrained structure and magnetic order, so another form may come lower under strain. Dipoles come from the stress less the perfect supercell's, averaged over the defect's own symmetry.", "known_error": "This kind missed its check against measurements. The main methods missed five measured migration volumes, all small and four of them in metals, by 93% of their mean size on average, and one in its sign. PBEsol came within 15% on average of ten activation volumes of diffusion in Cu, Ag, Au and Al, but those are mostly the vacancy's formation. Five interstitials' anisotropies at rest in bcc metals came within 4% on average, though four were measured only as one range. No compound or saddle's anisotropy was checked. The k-mesh suits the barrier and the migration volume, in which its error mostly cancels, but is coarse for each state's own relaxation volume and dipole. ", "definitions": "Strain and stress are positive in tension. The conventional cell's a lies along x and its b in the plane of x and y, and tensors are listed as xx, yy, zz, yz, xz and xy. The elastic dipole is minus the formation energy's slope in the strain, with the atoms' chemical potentials fixed. The relaxation volume is that energy's slope in the pressure, where 1 Å³ is 6.24 meV/GPa. It's the crystal's change of volume at a fixed number of sites. An atom's listed neighbours are only its nearest, and may leave out bonds that are over about a tenth longer. The barrier is the saddle's energy over the lowest form's, which needn't lie beside it, and leaves out the defect's formation. The migration dipole is the saddle's less the mean over the lowest form's orientations, and a positive migration volume means that pressure raises the barrier. Under biaxial strain the crystal is a film on the named plane with a free face, and under uniaxial stress a bar along the named direction with free sides, both by linear elasticity. Slopes are for the printed orientation under each equivalent plane or direction. The series takes at each sign the one that lowers the energy most, as if the defect could turn, and does so for the form and the saddle separately, so it gives the easiest copy of this hop, which needn't be enough for long-range travel. The barrier's slopes hold only while a strain splits the lowest form's orientations by less than kT.", "notes": ["In this host the slopes under biaxial strain or uniaxial stress may depend on the k-mesh. In three of eight repeats on a finer k-mesh in non-cubic metals, a single defect's slope under biaxial strain or uniaxial stress moved by 12 to 17%, while its volume held."], "host_crystal": {"space_group": "P6_3/mmc", "a_b_c_Å": {"PBEsol": [2.901, 2.901, 4.589], "r²SCAN": [2.936, 2.936, 4.637], "RPBE": [2.966, 2.966, 4.694]}, "volume_per_atom_Å3": {"PBEsol": 16.72, "r²SCAN": 17.3, "RPBE": 17.89}, "bulk_modulus_GPa": {"PBEsol": 120, "r²SCAN": 118, "RPBE": 106}, "elastic_constants_in_PBEsol_GPa": {"C11": 178, "C12": 96, "C13": 82, "C33": 201, "C44": 41, "C66": 41}}, "lowest_form": {"structure_in_PBEsol": {"point_group_within_0.04_Å": "-3m", "in_words": "One N lies between the sites, with 6 Ti at 2.04 Å.", "nearest_atoms_Å": ["N 0.00 0.00 0.00", "Ti -1.44 0.83 1.18", "Ti 1.44 -0.83 -1.18", "Ti -1.44 -0.83 -1.18", "Ti 0.00 -1.67 1.18", "Ti 0.00 1.67 -1.18", "Ti 1.44 0.83 1.18"]}, "elastic_dipole_eV": {"PBEsol": [3.1, 3.1, 4.6, 0.0, 0.0, 0.0], "r²SCAN": [2.7, 2.7, 4.4, 0.0, 0.0, 0.0], "RPBE": [2.4, 2.4, 3.8, 0.0, 0.0, 0.0]}, "relaxation_volume_Å3": {"PBEsol": 4.8, "r²SCAN": 4.5, "RPBE": 4.3}}, "saddle": {"structure_in_PBEsol": {"point_group_within_0.04_Å": "m", "in_words": "One N lies between the sites, with 4 Ti at 1.92 to 2.17 Å, 1 Ti at 2.40 Å and 3 Ti at 2.82 to 2.85 Å. The host's other largest moves are Ti by 0.43 Å, Ti by 0.43 Å and Ti by 0.38 Å.", "nearest_atoms_Å": ["N 0.00 0.00 0.00", "Ti -0.94 -1.61 0.47", "Ti 0.92 1.62 0.47", "Ti -0.81 0.47 -1.82", "Ti 1.80 -1.04 0.64", "Ti -2.03 1.17 0.50", "Ti -0.62 0.36 2.73", "Ti 0.68 -2.12 -1.77", "Ti 2.18 0.47 -1.77"]}, "elastic_dipole_eV": {"PBEsol": [2.3, 7.9, 1.7, -0.9, 1.5, 4.9], "r²SCAN": [2.6, 8.4, 1.7, -0.9, 1.6, 5.0], "RPBE": [2.7, 8.2, 2.5, -0.7, 1.2, 4.7]}, "relaxation_volume_Å3": {"PBEsol": 5.4, "r²SCAN": 5.7, "RPBE": 6.8}}, "hop": {"largest_moves_between_its_ends": "N by (1.0, -0.6, -1.2) Å", "barrier_eV": {"PBEsol": 2.37, "r²SCAN": 2.49, "RPBE": 2.29}, "migration_dipole_eV": {"PBEsol": [-0.9, 4.8, -2.8, -0.9, 1.5, 4.9], "r²SCAN": [-0.1, 5.7, -2.7, -0.9, 1.6, 5.0], "RPBE": [0.3, 5.8, -1.3, -0.7, 1.2, 4.7]}, "migration_volume_Å3": {"PBEsol": 0.6, "r²SCAN": 1.2, "RPBE": 2.5}, "slopes_of_the_barrier": {"meV_per_%_of_biaxial_strain": {"(0 0 1)": {"PBEsol": -62, "r²SCAN": -76, "RPBE": -71}}, "meV_per_%_of_strain_under_uniaxial_stress": {"[1 0 0], [0 1 0]": {"PBEsol": 23, "r²SCAN": 16, "RPBE": 16}, "[1 1 0]": {"PBEsol": -99, "r²SCAN": -104, "RPBE": -98}}}, "classical_rates_with_an_assumed_prefactor_of_1e13_per_s": {"at_400_°C": {"log10_of_hops_per_s": {"PBEsol": -4.7, "r²SCAN": -5.6, "RPBE": -4.1}, "factor_at_1_GPa_of_pressure": {"PBEsol": 0.94, "r²SCAN": 0.87, "RPBE": 0.77}, "range_of_the_methods_in_decades": 1.5}}}, "agreement_of_the_methods": "Each of the defect's volumes and slopes has 3 methods. Of the 6 that aren't close to zero, they agree on every sign, and their range is a median 19% of the largest size.", "series_in_PBEsol": {"hydrostatic_pressure": {"volume_change_%": [-1.5, 0.0, 1.5], "pressure_GPa": [1.85, 0.0, -1.74], "lowest_form": {"mean_distance_from_N_to_its_6_nearest_Ti_Å": [2.034, 2.04, 2.045]}, "saddle": {"mean_distance_from_N_to_its_3_nearest_Ti_Å": [1.965, 1.965, 1.966]}, "barrier_eV": [2.372, 2.367, 2.358]}, "biaxial_strain_on_(0 0 1)": {"strain_%": [-2.0, -1.0, 0.0, 1.0, 2.0], "stress_GPa": [-4.27, -2.1, 0.0, 2.02, 3.94], "volume_change_per_unit_strain": 1.18, "lowest_form": {"mean_distance_from_N_to_its_6_nearest_Ti_Å": [2.033, 2.037, 2.04, 2.042, 2.045]}, "saddle": {"mean_distance_from_N_to_its_3_nearest_Ti_Å": [1.96, 1.962, 1.965, 1.97, 1.976]}, "barrier_eV": [2.463, 2.422, 2.367, 2.296, 2.201]}, "uniaxial_stress_along_[1 0 0]_unless_another_is_named": {"strain_%": [-1.0, 0.0, 1.0], "stress_GPa": [-1.25, 0.0, 1.1], "volume_change_per_unit_strain": 0.34, "lowest_form": {"mean_distance_from_N_to_its_6_nearest_Ti_Å": [2.039, 2.04, 2.04]}, "saddle": {"direction": ["[1 0 0]", null, "[1 1 0]"], "mean_distance_from_N_to_its_3_nearest_Ti_Å": [1.967, 1.965, 1.969]}, "barrier_eV": [2.328, 2.367, 2.266]}}, "run_times": ["PBEsol relaxation and search for lower states of the perfect supercell, in the DFT code (96 atoms): 96 s on 32 vCPUs (AMD EPYC).", "PBEsol relaxation and search for lower states, in the DFT code (97 atoms): 298 s on 32 vCPUs (Intel Xeon).", "PBEsol relaxations and searches for lower states under strain of the perfect supercell, in the DFT code, 4 runs (96 atoms): 123 to 318 s each on 32 vCPUs (AMD EPYC).", "PBEsol relaxations and searches for lower states under strain, in the DFT code, 3 runs (97 atoms): 648 to 1,315 s each on 32 vCPUs (AMD EPYC 9755, Intel Xeon).", "PBEsol saddle search, in the DFT code (97 atoms): 983 s on 32 vCPUs (Intel Xeon).", "PBEsol saddle search and search for lower states, in the DFT code (97 atoms): 700 s on 32 vCPUs (Intel Xeon).", "PBEsol saddle searches and searches for lower states under strain, in the DFT code, 3 runs (97 atoms): 887 to 3,862 s each on 32 vCPUs (AMD EPYC 9755, Intel Xeon).", "r²SCAN relaxation and search for lower states of the perfect supercell, in the DFT code (96 atoms): 176 s on 32 vCPUs (AMD EPYC).", "r²SCAN relaxation and search for lower states, in the DFT code (97 atoms): 354 s on 32 vCPUs (AMD EPYC).", "r²SCAN saddle search and search for lower states, in the DFT code (97 atoms): 1,984 s on 32 vCPUs (AMD EPYC 9755).", "RPBE relaxation and search for lower states of the perfect supercell, in the DFT code (96 atoms): 70 s on 32 vCPUs (AMD EPYC).", "RPBE relaxation and search for lower states, in the DFT code (97 atoms): 280 s on 32 vCPUs (Intel Xeon).", "RPBE saddle search and search for lower states, in the DFT code (97 atoms): 1,153 s on 32 vCPUs (AMD EPYC 9755)."]}